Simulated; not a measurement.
{"formula": "Pt2Au13", "space_group": "P-1", "property": "Bader charges", "method": {"name": "r²SCAN, with Bader's analysis of the density", "program": "our DFT code", "known_error": "In our tests on over 100 crystals, our DFT code's and VASP's mean charges of an element differed by 0.01 e in the median, and by about 0.3 e at most, in perchlorates, where our DFT code's match a calculation with all the electrons."}, "notes": ["A Bader charge is not an oxidation state: in a salt it's usually smaller, and in an alloy it also counts how the atoms share the space.", "Our own script averages the atoms' charges, and gives any maximum of the density on a bond between two like atoms of a non-metal or metalloid to those atoms.", "Electrons between the atoms, as in an electride, count as an atom's unless the density has a maximum there.", "The values leave out spin–orbit coupling."], "values": {"mean_charges_e": {"Pt": -0.1, "Au": 0.02}, "mean_basin_volumes_Å3": {"Pt": 17.3, "Au": 17.2}}, "structure": {"cell": {"a": 4.995, "b": 7.121, "c": 7.649, "alpha": 107.45, "beta": 95.95, "gamma": 90.65}, "sites": [["Pt", "2i", 0.0661, 0.1306, 0.3993], ["Au", "1a", 0, 0, 0], ["Au", "2i", 0.1329, 0.2618, 0.7937], ["Au", "2i", 0.1985, 0.3951, 0.1994], ["Au", "2i", 0.2637, 0.5303, 0.5984], ["Au", "2i", 0.3325, 0.6633, 0.0018], ["Au", "2i", 0.3967, 0.8013, 0.4034], ["Au", "2i", 0.4663, 0.9311, 0.7988]], "relaxed_in": "r²SCAN", "starting_structure": "a calculated one from the Alexandria database"}, "ground_state": {"method": "r²SCAN", "program": "our DFT code", "energy_above_hull_meV_per_atom": 8, "magnetic_order": "none"}, "run_times": {"this_property": ["Our DFT code, r²SCAN single point with Bader charges (15 atoms, 350 k-points): 28 s on 16 vCPUs (AMD EPYC)."]}}